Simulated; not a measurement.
{"formula": "CsNiScF6", "space_group": "Imma", "property": "electric field gradients and quadrupole couplings", "method": {"name": "r²SCAN+U (U = 2.4 eV on Ni)", "program": "our DFT code", "known_error": "In our tests on 74 crystals, none a known magnet or with a U, 83 quadrupole couplings lay typically 10% from the measured ones, but small ones can be far off, and in four salts with nearly degenerate d orbitals Fe's Mössbauer splittings were mostly 1.6 to 3 times too large."}, "notes": ["The gradients are for atoms at rest. Vzz is the tensor's principal value of largest size. A coupling is the size of eQVzz/h, for the isotope's tabulated quadrupole moment Q (Stone, IAEA, INDC(NDS)-0833, 2021). A site's number counts its element's sites in the structure's order.", "The gradient at Ni is less sure than the known error says. In our repeats of gradients over 0.3 × 10²¹ V/m² that passed our other checks, our DFT code's and VASP's sizes differed by over a quarter at 17 of 48 sites of Ni and 12 of 44 of Ir, against 4% of all others.", "The gradients are those of the magnetic state, whose order, uneven filling of the orbitals or slight distortion can give a site a gradient or an asymmetry that the structure's symmetry forbids. Where it makes a site's atoms differ, the largest is given. An NQR line leaves out the hyperfine field of that order, which would split it.", "The remaining notes are on the crystal's structure and ground state.", "In our tests on five chlorides and bromides, the gap in r²SCAN with a U was up to 1.5 eV too narrow. We have tested no fluoride, whose gap may be several eV too narrow.", "r²SCAN+U can choose the wrong magnetic order, or give one to a crystal that really has none."], "caution": "Some of these results are doubtful; see the notes after them.", "values": {"sites": {"Cs": {"Vzz_1e21_V_per_m2": -1.5, "asymmetry": 0.82, "isotope": "133Cs", "quadrupole_coupling_size_MHz": 0.125, "highest_NQR_line_MHz": 0.025}, "Ni": {"Vzz_1e21_V_per_m2": -3.48, "asymmetry": 0.05, "isotope": "61Ni", "quadrupole_coupling_size_MHz": 13.6, "highest_NQR_line_MHz": 6.81}, "Sc": {"Vzz_1e21_V_per_m2": 2.72, "asymmetry": 0.48, "Vzz_axis": "towards a neighbouring F", "isotope": "45Sc", "quadrupole_coupling_size_MHz": 14.5, "highest_NQR_line_MHz": 3.02}, "F1": {"Vzz_1e21_V_per_m2": 9.05, "asymmetry": 0.41}, "F2": {"Vzz_1e21_V_per_m2": 3.75, "asymmetry": 0.39}, "F3": {"Vzz_1e21_V_per_m2": 5.46, "asymmetry": 0.34}}}, "structure": {"cell": {"a": 7.382, "b": 7.603, "c": 10.566}, "sites": [["Cs", "4e", 0, 0.25, 0.6031], ["Ni", "4c", 0.25, 0.25, 0.25], ["Sc", "4a", 0, 0, 0], ["F", "4e", 0, 0.25, 0.316], ["F", "4e", 0, 0.25, 0.9291], ["F", "16j", 0.1965, 0.0595, 0.1224]], "relaxed_in": "r²SCAN+U (U = 2.4 eV on Ni)", "starting_structure": "a calculated one from the Alexandria database"}, "ground_state": {"method": "r²SCAN+U", "program": "our DFT code", "energy_above_hull_meV_per_atom": 0, "magnetic_order": "antiferromagnetic"}, "notes_on_the_results": {"notes": ["Where the asymmetry is near 1, Vzz's sign and axis say little."]}, "run_times": {"this_property": ["Our DFT code, r²SCAN+U single point with electric field gradients (36 atoms, 64 k-points, spin-polarised): 71 s on 16 vCPUs (Intel Xeon)."]}}